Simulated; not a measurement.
{"formula": "Ni2CrS4", "space_group": "Imma", "property": "magnetocrystalline anisotropy and orbital moments", "method": {"name": "r²SCAN with spin–orbit coupling, in the projected form, by second variation, summed by tetrahedra, without the spins' canting", "program": "dft", "known_error": "On 20 ferromagnetic metals in our tests, given their measured structures and orders, it had the measured easy direction for 16 and the anisotropy constant within a factor of two for 10, but another order can reverse its sign. r²SCAN has no unique form for spins that can tilt. On 60 random magnets with small cells, in the DFT code but with smearing, older PAW data and coarser k-meshes, the spin–orbit part in its multicollinear form, which we trust less, differed from the projected form's by a median of 21%, and had the other sign for 6."}, "notes": ["The anisotropy field is 2K/M, the magnetic hardness is √(K/μ₀M²), and the bound on the energy product is for a coercivity as large as that field.", "The anisotropy is for 0 K, and includes the dipolar energy. We haven't tested the orbital moments against measurements.", "The remaining notes are on the crystal's structure and ground state.", "Without a U, r²SCAN can turn an insulating sulfide or selenide with moments into a metal, as r²SCAN did GaV₄S₈ in our tests, though most such metals had no gap in HSE06 either.", "r²SCAN can give a metal moments that are too large, or that the real one lacks, and can choose the wrong order."], "structure": {"cell": {"a": 6.744, "b": 6.859, "c": 9.64}, "sites": [["Ni", "4a", 0, 0, 0], ["Ni", "4e", 0, 0.25, 0.6256], ["Cr", "4c", 0.25, 0.25, 0.25], ["S", "8h", 0, 0.0099, 0.2403], ["S", "8i", 0.2353, 0.25, 0.0046]], "relaxed_in": "r²SCAN", "starting_structure": "a calculated one from the Alexandria database"}, "values": {"anisotropy_constant_MJ_per_m3": 0.08, "anisotropy_energy_meV_per_magnetic_atom": 0.018, "easy_axis": "c", "hard_axis": "a", "direction_is_clear_of_the_k_point_error": true, "anisotropy_field_T": 0.91, "magnetic_hardness_parameter": 1.44, "bound_on_the_energy_product_kJ_per_m3": 10, "spin_magnetisation_T": 0.22, "orbital_moments_μB": {"spins along c": {"Ni1": 0.046, "Ni2": 0.076, "Cr": -0.013, "S2": 0.002}, "spins along b": {"Ni1": 0.04, "Ni2": 0.085, "Cr": -0.013, "S2": 0.0}}}, "ground_state": {"method": "r²SCAN", "program": "dft", "energy_above_hull_meV_per_atom": 20, "magnetic_order": "ferrimagnetic"}, "notes_on_the_results": {"notes": ["In the calculated order, spins are parallel out to 3.43 Å, and opposed in all of the Ni1–Ni2 pairs at 3.97 Å and in all at 4.00 Å. An element's sites are numbered as they come in the structure. The real crystal's pattern can be another.", "Spin–orbit coupling is added to the collinear state by second variation. In r²SCAN the spin moments within atomic spheres are Ni1 0.77, Ni2 −1.00, Cr 2.55, S1 −0.10, S2 −0.08 μB. The magnetic atoms are taken to be those of Ni1, Ni2 and Cr.", "The easiest direction is c. Spins along b cost 0.0185 meV per magnetic atom more, and along a, the hardest, 0.0196. The barrier between the first two is K = 0.080 MJ/m³, to within about 0.007 from the k-points and how they are summed.", "In meV per magnetic atom, the energy along b less that along c is made of +0.0144 from spin–orbit coupling in second variation with smearing, +0.0007 from removing the smearing and +0.0033 from the dipolar fields between the atoms (without a sample's shape). Half the change in each element's spin–orbit energy is Ni +0.0020, Cr +0.0082, S +0.0040. That splits what two elements cause together equally between them, and would add up to the first part if second order were exact.", "Orbital moments are means over a site's atoms, projected on orthogonalised (Löwdin) atomic orbitals, in second variation, and positive where parallel to the atom's spin.", "The dipolar part is summed over the spin density of the run without spin–orbit coupling. It leaves out each atom's field on itself, taking an atom to be all the points that lie nearest to it. With touching spheres as the atoms, it would be +0.0035 meV per magnetic atom, in place of +0.0033.", "In its projected form, r²SCAN sees the spin density only along the direction that is being tested, so a tilt of the spins away from that direction has no exchange field. Symmetry lets the spins cant when they lie along some of these directions. The projected form leaves out the energy of that canting, which can exceed the whole anisotropy, and reverse its sign.", "The finest k-mesh has 1,536 points. The directions' energies are summed on it by tetrahedra, which have no smearing but converge more slowly with the k-mesh. The density, the spin and orbital moments and the elements' shares have a Gaussian smearing of 0.1 eV. The PAW data and the cutoff, of 528 eV, are the defaults of the DFT code."]}, "run_times": {"this_property": ["r²SCAN single point (14 atoms, 192 k-points, spin-polarised): 32 s on 4 vCPUs (Intel Xeon).", "NumPy and SciPy, dipolar sum over the spin density: 12 s on 4 vCPUs (Intel Xeon).", "r²SCAN single point with force-theorem magnetic anisotropy, continued from the converged state (14 atoms, 192 k-points, 1,536-point k-mesh for the non-self-consistent bands, spin-polarised): 7.0 min on 4 vCPUs (Intel Xeon).", "Together these used 31 vCPU-minutes."]}}